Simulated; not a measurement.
{"formula": "NaZn2AlTe4", "space_group": "I-42m", "property": "relaxed structure and formation energy", "method": {"name": "r²SCAN+rVV10", "program": "dft"}, "notes": ["A learned potential took the relaxation's first steps, and DFT finished it. No distortion of lower symmetry was looked for, except any that an order of spins or orbitals brings, so the crystal may be unstable against one.", "The values with spin–orbit coupling rest on a further run, with no atom moved. All the others leave it out.", "The hull is built from a list of measured and predicted phases of these elements, in the same method. Most of those were relaxed by a learned potential and then loosely by DFT, which in a few left the potential's cell as it was.", "The formation energy is relative to bcc Na, hcp Zn, fcc Al and trigonal Te.", "Our list of phases has no other structure of this formula, so none was compared.", "The gap in r²SCAN+rVV10 is typically 20 to 30% too narrow, by our tests.", "With spin–orbit coupling a gap in r²SCAN+rVV10 is usually too narrow, so it needn't be nearer the real one than the gap without."], "values": {"formation_energy_eV_per_atom": -0.614, "energy_above_hull_meV_per_atom": 59, "cohesive_energy_eV_per_atom": 2.9, "band_gap_eV": 1.74, "gap_is_direct": true, "least_direct_gap_eV": 1.74, "density_g_per_cm3": 4.66, "volume_Å3_per_atom": 30.76, "magnetic_order": "none", "formation_energy_with_spin_orbit_eV_per_atom": -0.606, "band_gap_with_spin_orbit_eV": 1.5, "least_direct_gap_with_spin_orbit_eV": 1.5, "dimensions_of_bonding": 3, "is_polar": false, "nearest_neighbours_Å": {"Al–Te": 2.62, "Zn–Te": 2.67, "Na–Te": 2.92}, "neighbours": {"Na": "4 Te at 2.92 Å [NaTe₄ tetrahedron, angles 107 to 114°]", "Zn": "4 Te at 2.67 Å [ZnTe₄ tetrahedron, angles 106 to 116°]", "Al": "4 Te at 2.62 Å [AlTe₄ tetrahedron, angles 105 to 112°]", "Te": "1 Al at 2.62 Å, 2 Zn at 2.67 Å and 1 Na at 2.92 Å"}, "lowest_mixture_of_other_formulas": [{"formula": "ZnTe", "space_group": "F-43m", "share_of_atoms": 0.5, "formation_energy_eV_per_atom": -0.534, "structure_is_from": "the Materials Project"}, {"formula": "NaAlTe2", "space_group": "I4/mcm", "share_of_atoms": 0.5, "formation_energy_eV_per_atom": -0.811, "structure_is_from": "the Materials Project"}], "energy_above_that_mixture_meV_per_atom": 59}, "structure": {"cell": {"a": 6.404, "c": 12.001}, "sites": [["Na", "2a", 0, 0, 0], ["Zn", "4d", 0, 0.5, 0.25], ["Al", "2b", 0, 0, 0.5], ["Te", "8i", 0.2295, 0.2295, 0.3675]], "relaxed_in": "r²SCAN+rVV10", "before_relaxation": {"source": "a calculated one from the Alexandria database", "space_group": "I-42m", "cell": {"a": 6.502, "c": 12.17}, "sites": [["Na", "2a", 0, 0, 0], ["Zn", "4d", 0, 0.5, 0.25], ["Al", "2b", 0, 0, 0.5], ["Te", "8i", 0.2287, 0.2287, 0.368]]}}, "notes_on_the_results": {"notes": ["Through its 4 Te, Na shares corners with 8 Zn and 4 Al. Through its 4 Te, Zn shares corners with 4 Na, 4 Zn (Zn–Te–Zn 116°) and 4 Al. Through its 4 Te, Al shares corners with 4 Na and 8 Zn.", "No moments survive from a start with parallel spins.", "The band gap is direct, at Γ."], "on_the_method": {"known_error": "On compounds with a large volume per atom in our tests, it missed measured formation enthalpies by 0.06 eV per atom and volumes by 1.7% on average. Its competing phases and elements may have used any of our builds. Put on one zero, their energies agreed within 0.13 meV per atom in nine of ten, but about one magnetic run in fifty ended in another state."}}, "run_times": {"relaxation_and_ground_state": ["The learned potential PET-MAD, first guess at the structure, which DFT may not use (8 atoms): 16 s on 4 vCPUs (Intel Xeon).", "r²SCAN+rVV10 single point, 3 runs (8 atoms): from 7 s (3×3×3 k-mesh) to 16 s (147 k-points) on 4 vCPUs (Intel Xeon), summing to 39 s.", "r²SCAN+rVV10 relaxation (8 atoms, 36 k-points, 5 steps): 17 s on 4 vCPUs (Intel Xeon).", "r²SCAN+rVV10 single point with band energies, 2 runs (8 atoms, 36 k-points): 13 s (bands at 3 k-points) and 19 s (bands at 39 k-points) on 4 vCPUs (Intel Xeon).", "r²SCAN+rVV10+SOC single point with band energies (8 atoms, 3×3×3 k-mesh, bands at 7 k-points): 20 s on 4 vCPUs (Intel Xeon).", "r²SCAN+rVV10+SOC single point with band energies (8 atoms, 3×3×3 k-mesh, with a search for the band edges over many further k-points): 8 s on 16 vCPUs (Intel Xeon).", "Together these used 10 vCPU-minutes."]}}